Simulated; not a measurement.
{"formula": "Ca3ZrSi2O9", "space_group": "P2_1/c", "property": "refractive index and optical absorption", "method": {"name": "r²SCAN by independent particles, moved to HSE06's gap, without excitons, local fields, phonons or spin–orbit coupling", "program": "dft", "known_error": "In our tests on 54 crystals with direct gaps over 1.2 eV, it missed the refractive index measured below the gap by 3% on average, while Abbe numbers were about a quarter too high, and absorption near the edge was often only half the measured."}, "notes": ["The onsets share the error of HSE06's gap. In our tests on 19 crystals other than halides to which it gave over 6 eV, HSE06 missed the measured gap, mostly an edge of absorption, by 0.65 eV on average, and was usually too narrow.", "Coordinates of k are in the reciprocal axes of the conventional cell.", "The remaining notes are on the crystal's structure and ground state.", "The gap in r²SCAN is typically 20 to 30% too narrow, by our tests."], "structure": {"cell": {"a": 7.374, "b": 10.181, "c": 10.425, "beta": 91.09}, "sites": [["Ca", "4e", 0.1183, 0.1721, 0.0883], ["Ca", "4e", 0.3646, 0.0788, 0.3871], ["Ca", "4e", 0.3732, 0.6955, 0.4003], ["Zr", "4e", 0.1228, 0.5643, 0.1149], ["Si", "4e", 0.1674, 0.6234, 0.6833], ["Si", "4e", 0.4017, 0.1352, 0.809], ["O", "4e", 0.0856, 0.0047, 0.2532], ["O", "4e", 0.095, 0.111, 0.511], ["O", "4e", 0.1063, 0.7363, 0.2436], ["O", "4e", 0.1418, 0.6191, 0.5308], ["O", "4e", 0.3061, 0.5002, 0.2631], ["O", "4e", 0.3425, 0.6083, 0.0154], ["O", "4e", 0.3557, 0.235, 0.2246], ["O", "4e", 0.3792, 0.1679, 0.9585], ["O", "4e", 0.3834, 0.6063, 0.7265]], "relaxed_in": "r²SCAN", "starting_structure": "a measured one from the Crystallography Open Database"}, "values": {"refractive_index_at_long_wavelengths": 1.73, "electronic_permittivity": 3.01, "refractive_index_at_589_nm": 1.75, "refractive_index_at_589_nm_by_polarisation": {"along b": 1.74, "at 23° from c": 1.75, "at 22° from a": 1.77}, "birefringence_at_long_wavelengths": 0.023, "birefringence_at_589_nm": 0.025, "abbe_number": 55, "onset_of_direct_absorption_at_1_per_μm_eV": 6.55, "onset_above_band_gap_eV": 0.22, "onset_of_direct_absorption_at_10_per_μm_eV": 6.89, "direct_absorption_at_589_nm_per_μm": 0, "efficiency_of_an_ideal_solar_cell_0.5_μm_thick_by_direct_absorption_percent": 0.0}, "measured": ["Measured: refractive index 1.67 (baghdadite, at 589 nm, greatest principal value).", "Measured: refractive index 1.652 (baghdadite, single crystal, at 589 nm, least principal value, natural, about 11% Ti on Zr site).", "Measured: refractive index 1.67 (baghdadite, single crystal, at 589 nm, greatest principal value, natural, about 11% Ti on Zr site).", "Measured: refractive index 1.658 (baghdadite, at 589 nm, middle principal value).", "Measured: refractive index 1.658 (baghdadite, single crystal, at 589 nm, middle principal value, natural, about 11% Ti on Zr site)."], "ground_state": {"method": "r²SCAN", "program": "dft", "energy_above_hull_meV_per_atom": 0, "magnetic_order": "none"}, "notes_on_the_results": {"notes": ["Every transition is moved up by 1.18 eV, which makes the least direct gap 6.46 eV, as in HSE06. The band gap in HSE06 is 6.33 eV, and without phonons nothing is absorbed between the two.", "The transition across r²SCAN's least direct gap, at a point near k = (0.5, 0.33, 0), is weak: its Kane energy 2|p|²/m is 0.01 eV, as a mean over polarisations. That is summed over the 2 transitions within about 0.03 eV of the lowest. The first transition at that point whose mean Kane energy is 1 eV or more lies 0.98 eV higher.", "Some polarisation reaches 1 per μm at 6.52 eV, and at 6.60 eV all of them do, a spread of 0.08 eV. The first polarisation lies along b and the last at 43° from c, 90° apart.", "Up to 13 eV, the mean ε₂, smoothed, has a peak of 4.0 at 11.5 eV."]}, "run_times": {"this_property": ["HSE06 single point with band energies (60 atoms, 12 k-points, bands at 9 k-points): 84 s on 32 vCPUs (AMD EPYC).", "r²SCAN single point with independent-particle optics, 2 runs (60 atoms, 24 k-points): 51 s (1 k-point for the optics, 189 empty bands) and 27 min (251 empty bands) on 16 vCPUs (AMD EPYC).", "Together these used 8.3 vCPU-hours."]}}